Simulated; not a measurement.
{"formula": "AsP", "space_group": "R-3m", "property": "plasma frequency and Fermi velocity", "method": {"name": "r²SCAN+rVV10", "program": "The DFT code and BoltzTraP2 26.3.1", "known_error": "In our tests on 28 metals, its plasma frequencies missed the measured ones by 13% in the median and were mostly too high, most of all in the magnets Fe and FeSn, at 1.7 and 2.6 times the measured."}, "notes": ["BoltzTraP2 interpolated the bands from 826 irreducible k-points. The sums over the Fermi surface are at 300 K, without spin–orbit coupling. The plasma frequency is Drude's, unscreened. All electrons are taken to have one mean free path λ, which isn't calculated. Correlations that make electrons heavier are left out."], "caution": "The crystal's structure or ground state is in some doubt; see the notes after the results.", "structure": {"cell": {"a": 3.534, "c": 22.62}, "sites": [["As", "6c", 0, 0, 0.0962], ["P", "6c", 0, 0, 0.3743]], "relaxed_in": "r²SCAN+rVV10", "starting_structure": "a calculated one from the Alexandria database"}, "values": {"plasma_frequency_eV": 2.2, "rms_fermi_velocity_1e5_m_per_s": 5.92, "resistivity_times_mean_free_path_1e-16_ohm_m2": 63.3, "lowest_plasma_frequency_eV": 1.47, "highest_plasma_frequency_eV": 2.49, "resistivity_times_mean_free_path_along_best_axis_1e-16_ohm_m2": 52.1, "resistivity_times_mean_free_path_along_worst_axis_1e-16_ohm_m2": 111}, "ground_state": {"method": "r²SCAN+rVV10", "program": "dft", "energy_above_hull_meV_per_atom": 47, "magnetic_order": "none"}, "notes_on_the_results": {"notes": ["The plasma frequency is 2.49 eV in the ab plane and 1.47 along c, with a root mean square of 2.20. On their own k-mesh, these sums have 0.11 states per eV and atom at the Fermi level.", "The resistivity times λ is 52.1 × 10⁻¹⁶ Ω m² in the ab plane and 111 along c, with a harmonic mean of 63.3.", "The remaining notes are on the crystal's structure and ground state.", "Another structure of this formula, one from the Materials Project in space group C2/m, lies 22 meV per atom below the crystal."]}, "run_times": {"this_property": ["r²SCAN+rVV10 single point with band energies, 4 runs (4 atoms, 675 k-points): from 9 s (bands at 104 k-points) to 14 s (bands at 320 k-points) on 4 vCPUs (AMD EPYC), summing to 49 s.", "r²SCAN+rVV10 single point with band energies (4 atoms, 675 k-points, bands at 826 k-points): 8 s on 16 vCPUs (AMD EPYC).", "BoltzTraP2, band interpolation and Boltzmann transport, 3 runs (4 atoms, 3 bands): from 5 s (104 irreducible k-points) to 9 s (826 irreducible k-points) on 4 vCPUs (Intel Xeon), summing to 20 s.", "Together these used 6.7 vCPU-minutes."]}}